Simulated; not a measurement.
{"series": "Binding of Br⁻, to give Cu(II) with n × bromide, at a net charge of +2 − n", "what_changes": "the number of ligands, n", "about": "These values are gathered from the members' own records, and the series may have further members that aren't given here. A pair of members is compared in the methods that have both. The methods disagree on it if two put it in opposite orders, each by more than any stated margin, and it's otherwise too close to tell if one is within that margin. Signs are counted likewise. A percentage is null where the mean size is within the margin. Agreement between methods doesn't show that they're right.", "quantities": [{"quantity": "log₁₀ K of binding, with 12 outer waters", "methods_and_checks": ["Single points in def2-TZVPD and SMD water, with any CCSD(T) in a local approximation (DLPNO) and near its basis limit, on B3LYP-D4's structures and vibrations of the lowest forms that a learned potential proposed, at 25 °C. Any CCSD(T) has ωB97M-V's outer waters. All methods share their arrangements, which scatter by about 6 kJ/mol a solute, so small differences between members may be chance. Against 553 binding constants that were measured, or follow from measured constants, ωB97M-V's values with 12 outer waters were 2.5 powers of ten off on average (50% of their mean size), with a mean error of +1.8. The other methods' average misses were: PBE0-D3(BJ) 3.3, r²SCAN-D4 2.9, CCSD(T) 2.5 (on 131). Between like-charged cases that differ only in the ion or the ligand, the 2741 changes were off by 67% of their measured mean size, and 92% of the 1754 of a power of ten or more had the right sign. Within one oxidation state, the 2708 changes were off by 67% of their measured mean size, and 92% of the 1736 of a power of ten or more had the right sign. The check of ωB97M-V, whose marks were 2 powers of ten, 50% and 85%, was missed."], "members": [{"member": "n = 1", "note": "[Cu(H₂O)₆]²⁺ + Br⁻ ⇌ [CuBr(H₂O)₄]⁺ + 2 H₂O.", "ωB97M-V": 1.2, "PBE0-D3(BJ)": 3.6, "r²SCAN-D4": 3.0}, {"member": "n = 2", "note": "[CuBr(H₂O)₄]⁺ + Br⁻ ⇌ [CuBr₂(H₂O)₃] + H₂O.", "ωB97M-V": 0.5, "PBE0-D3(BJ)": 1.1, "r²SCAN-D4": 0.9}], "agreement": {"margin": 0.5, "all methods": {"on_each_member's_sign": {"agree": 1, "disagree": 0, "too_close_to_tell": 1}, "on_each_pair's_order": {"agree": 1, "disagree": 0}}, "PBE0-D3(BJ) against ωB97M-V": {"on_each_member's_sign": {"agree": 1, "disagree": 0, "too_close_to_tell": 1}, "on_each_pair's_order": {"agree": 1, "disagree": 0}, "mean_difference": 1.5, "mean_absolute_difference_as_percent_of_the_mean_size": 176.5, "mean_absolute_difference_in_changes_between_members_as_percent_of_their_mean_size": 257.1}, "r²SCAN-D4 against ωB97M-V": {"on_each_member's_sign": {"agree": 1, "disagree": 0, "too_close_to_tell": 1}, "on_each_pair's_order": {"agree": 1, "disagree": 0}, "mean_difference": 1.1, "mean_absolute_difference_as_percent_of_the_mean_size": 129.4, "mean_absolute_difference_in_changes_between_members_as_percent_of_their_mean_size": 200.0}}}, {"quantity": "log₁₀ K of binding, with no outer waters", "methods_and_checks": ["Single points in def2-TZVPD and SMD water, with any CCSD(T) in a local approximation (DLPNO) and near its basis limit, on B3LYP-D4's structures and vibrations of the lowest forms that a learned potential proposed, at 25 °C. Each species' form was chosen by ωB97M-V, allowing for outer waters, and so needn't be its lowest without them, or in another method. Against 553 binding constants that were measured, or follow from measured constants, ωB97M-V's values with no outer waters were 9.3 powers of ten off on average (185% of their mean size), with a mean error of +9.3. The other methods' average misses were: PBE0-D3(BJ) 10.0, r²SCAN-D4 10.1, LC-ωPBE-D3(BJ) 10.4, CCSD(T) 9.1 (on 188). Between like-charged cases that differ only in the ion or the ligand, the 2741 changes were off by 121% of their measured mean size, and 93% of the 1754 of a power of ten or more had the right sign. Within one oxidation state, the 2708 changes were off by 120% of their measured mean size, and 93% of the 1736 of a power of ten or more had the right sign. The check of ωB97M-V, whose marks were 2 powers of ten, 50% and 85%, was missed."], "members": [{"member": "n = 1", "note": "[Cu(H₂O)₆]²⁺ + Br⁻ ⇌ [CuBr(H₂O)₄]⁺ + 2 H₂O.", "ωB97M-V": 9.1, "PBE0-D3(BJ)": 10.5, "r²SCAN-D4": 10.8, "LC-ωPBE-D3(BJ)": 11.3}, {"member": "n = 2", "note": "[CuBr(H₂O)₄]⁺ + Br⁻ ⇌ [CuBr₂(H₂O)₃] + H₂O.", "ωB97M-V": 6.3, "PBE0-D3(BJ)": 7.1, "r²SCAN-D4": 7.3, "LC-ωPBE-D3(BJ)": 7.2}], "agreement": {"margin": 0.5, "all methods": {"on_each_member's_sign": {"agree": 2, "disagree": 0}, "on_each_pair's_order": {"agree": 1, "disagree": 0}}, "PBE0-D3(BJ) against ωB97M-V": {"on_each_member's_sign": {"agree": 2, "disagree": 0}, "on_each_pair's_order": {"agree": 1, "disagree": 0}, "mean_difference": 1.1, "mean_absolute_difference_as_percent_of_the_mean_size": 14.3, "mean_absolute_difference_in_changes_between_members_as_percent_of_their_mean_size": 21.4}, "r²SCAN-D4 against ωB97M-V": {"on_each_member's_sign": {"agree": 2, "disagree": 0}, "on_each_pair's_order": {"agree": 1, "disagree": 0}, "mean_difference": 1.35, "mean_absolute_difference_as_percent_of_the_mean_size": 17.5, "mean_absolute_difference_in_changes_between_members_as_percent_of_their_mean_size": 25.0}, "LC-ωPBE-D3(BJ) against ωB97M-V": {"on_each_member's_sign": {"agree": 2, "disagree": 0}, "on_each_pair's_order": {"agree": 1, "disagree": 0}, "mean_difference": 1.55, "mean_absolute_difference_as_percent_of_the_mean_size": 20.1, "mean_absolute_difference_in_changes_between_members_as_percent_of_their_mean_size": 46.4}}}, {"quantity": "the product's shortest bond from the centre to that ligand, in Å", "methods_and_checks": ["B3LYP-D4 in C-PCM water, with no outer waters. Each species' form was chosen by ωB97M-V, allowing for outer waters, and so needn't be its lowest without them, or in another method."], "members": [{"member": "n = 1", "note": "In [CuBr(H₂O)₄]⁺.", "B3LYP-D4": 2.416}, {"member": "n = 2", "note": "In [CuBr₂(H₂O)₃].", "B3LYP-D4": 2.456}]}]}